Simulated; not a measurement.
{"formula": "WO3", "space_group": "P4/ncc", "property": "Bader charges", "method": {"name": "r²SCAN, with Bader's analysis of the density", "program": "our DFT code", "known_error": "In our tests on over 100 crystals, our DFT code's and VASP's mean charges of an element differed by 0.01 e in the median, and by about 0.3 e at most, in perchlorates, where our DFT code's match a calculation with all the electrons."}, "notes": ["Sites are numbered by element in the order of the structure's list, and are given only where an element's atoms differ by 0.05 e or more.", "A Bader charge is not an oxidation state: in a salt it's usually smaller, and in an alloy it also counts how the atoms share the space.", "Our own script averages the atoms' charges, and gives any maximum of the density on a bond between two like atoms of a non-metal or metalloid to those atoms.", "The values leave out spin–orbit coupling.", "The remaining notes are on the crystal's structure and ground state.", "The gap in r²SCAN is typically 20 to 30% too narrow, by our tests."], "caution": "The crystal's structure or ground state is in some doubt; see the notes after the results.", "values": {"mean_charges_e": {"W": 3.19, "O": -1.06}, "charges_of_unlike_sites_e": {"O1": -1.0, "O2": -1.1}, "mean_basin_volumes_Å3": {"W": 8.9, "O": 14.6}}, "structure": {"origin_choice": 2, "cell": {"a": 5.221, "c": 7.946}, "sites": [["W", "4c", 0.25, 0.25, 0.2141], ["O", "4c", 0.25, 0.25, 0.4952], ["O", "8f", 0.0442, 0.9558, 0.25]], "relaxed_in": "r²SCAN", "starting_structure": "a calculated one from the Materials Project"}, "ground_state": {"method": "r²SCAN", "program": "our DFT code", "energy_above_hull_meV_per_atom": 5, "magnetic_order": "none"}, "notes_on_the_results": {"notes": ["The basins leave out 2% of the cell, where the density is under 0.001 electrons per bohr³.", "The remaining notes are on the crystal's structure and ground state.", "The crystal lies 5 meV per atom above another structure of this formula, a measured one (COD 2106293) in space group P-1."]}, "run_times": {"this_property": ["Our DFT code, r²SCAN single point with Bader charges (16 atoms, 245 k-points): 7 s on 4 vCPUs (AMD EPYC)."]}}